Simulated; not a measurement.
{"formula": "Pb2O(OH)I", "space_group": "C2/m", "property": "electric field gradients and quadrupole couplings", "method": {"name": "r²SCAN+rVV10", "program": "dft", "known_error": "In our tests on 74 crystals, 83 quadrupole couplings of various elements lay typically 10% from the measured ones, and within 25% four times in five, though small ones can be far off."}, "notes": ["The gradients are for atoms at rest. Vzz is the tensor's principal value of largest size. A coupling is the size of eQVzz/h, for the isotope's tabulated quadrupole moment Q (Stone, IAEA, INDC(NDS)-0833, 2021). A site's number counts its element's sites in the structure's order.", "Spin–orbit coupling is left out, which can move the gradients at and beside Pb and I. In our tests it moved some heavy elements' by next to nothing, and Bi's in Bi₂Se₃ by over half.", "We haven't compared a gradient at Pb1 and Pb2 with measurement, so the known error doesn't cover it.", "Our tests had no ²H. Where water or a CH₃, NH₃ or NH₄ group turns, a measured coupling is an average, and can be far smaller.", "The remaining notes are on the crystal's structure and ground state.", "The gap in r²SCAN+rVV10 is typically 20 to 30% too narrow, by our tests.", "With spin–orbit coupling a gap in r²SCAN+rVV10 is usually too narrow, so it needn't be nearer the real one than the gap without."], "caution": "Some of these results are doubtful; see the notes after them.", "values": {"sites": {"Pb1": {"Vzz_1e21_V_per_m2": -22.5, "asymmetry": 0.36}, "Pb2": {"Vzz_1e21_V_per_m2": -34.2, "asymmetry": 0.02}, "O1": {"Vzz_1e21_V_per_m2": 10.9, "asymmetry": 0.42, "isotope": "17O", "quadrupole_coupling_size_MHz": 6.74, "highest_NQR_line_MHz": 1.96}, "O2": {"Vzz_1e21_V_per_m2": 1.18, "asymmetry": 0.97, "isotope": "17O", "quadrupole_coupling_size_MHz": 0.733, "highest_NQR_line_MHz": 0.195}, "H": {"Vzz_1e21_V_per_m2": 3.99, "asymmetry": 0.01, "isotope": "2H", "quadrupole_coupling_size_MHz": 0.276, "highest_NQR_line_MHz": 0.207}, "I": {"Vzz_1e21_V_per_m2": 20.3, "asymmetry": 0.89, "Vzz_axis": "towards a neighbouring H", "isotope": "127I", "quadrupole_coupling_size_MHz": 338, "highest_NQR_line_MHz": 91.0}}}, "structure": {"cell": {"a": 15.592, "b": 4.112, "c": 9.867, "beta": 109.09}, "sites": [["Pb", "4i", 0.1657, 0, 0.0479], ["Pb", "4i", 0.176, 0, 0.6501], ["O", "4i", 0.2429, 0, 0.3289], ["O", "4i", 0.2482, 0, 0.8898], ["H", "4i", 0.1839, 0, 0.3429], ["I", "4i", 0.0115, 0, 0.2737]], "relaxed_in": "r²SCAN+rVV10", "starting_structure": "a calculated one from the Materials Project"}, "ground_state": {"method": "r²SCAN+rVV10", "program": "dft", "energy_above_hull_meV_per_atom": 116, "magnetic_order": "none"}, "notes_on_the_results": {"notes": ["By Löwdin's projections, I's p orbital along the axis of Vzz holds 1.70 electrons, and the two across it 1.87 each on average. These counts move charge from anions to cations, so they compare only between sites with like neighbours, and to about 0.03 electron. In our tests an imbalance of under 0.2 electron followed the gradient poorly.", "Where the asymmetry is near 1, Vzz's sign and axis say little.", "The remaining notes are on the crystal's structure and ground state.", "Started from a learned potential's guess instead, DFT relaxes the crystal into another form, with space group C2/m and 25.16 Å³ per atom, which is 6 meV per atom lower, and which the energy above the hull doesn't count."]}, "run_times": {"this_property": ["r²SCAN+rVV10 single point with electric field gradients (12 atoms, 135 k-points): 12 s on 16 vCPUs (AMD EPYC).", "r²SCAN+rVV10 single point (12 atoms, 135 k-points): 13 s on 16 vCPUs (AMD EPYC).", "Together these used 6.7 vCPU-minutes."]}}